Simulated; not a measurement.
{"formula": "BiPdTe", "space_group": "Pmn2_1", "property": "electric field gradients and quadrupole couplings", "method": {"name": "r²SCAN+rVV10", "program": "our DFT code", "known_error": "In our tests on 74 crystals, 83 quadrupole couplings of various elements lay typically 10% from the measured ones, and within 25% four times in five, though small ones can be far off."}, "notes": ["The gradients are for atoms at rest. Vzz is the tensor's principal value of largest size. A coupling is the size of eQVzz/h, for the isotope's tabulated quadrupole moment Q (Stone, IAEA, INDC(NDS)-0833, 2021, and for Bi arXiv:2503.19488). The gradients are calculated with harder PAW data than usual, which can change the gradients at elements other than Bi by about a tenth.", "Spin–orbit coupling is left out, which can move the gradients at and beside Bi and Te. In our tests it moved some heavy elements' by next to nothing, and Bi's in Bi₂Se₃ by over half.", "The gradient at Pd is what is left of large parts that cancel. In our repeats of gradients over 0.3 × 10²¹ V/m² that passed our other checks, our DFT code's and VASP's sizes differed by over a quarter at 3 of 36 sites of Pd and 12 of 55 of Pt."], "caution": "Some of these results are doubtful; see the notes after them.", "structure": {"cell": {"a": 4.22, "b": 5.5, "c": 6.698}, "sites": [["Bi", "2a", 0, 0.026, 0], ["Pd", "2a", 0, 0.2597, 0.3652], ["Te", "2a", 0, 0.4631, 0.7324]], "relaxed_in": "r²SCAN+rVV10", "starting_structure": "a calculated one from the Alexandria database"}, "values": {"sites": {"Bi": {"Vzz_1e21_V_per_m2": 52.3, "asymmetry": 0.03, "Vzz_axis": "towards a neighbouring Te", "isotope": "209Bi", "quadrupole_coupling_size_MHz": 534, "highest_NQR_line_MHz": 89.0}, "Pd": {"Vzz_1e21_V_per_m2": 1.99, "asymmetry": 0.51, "isotope": "105Pd", "quadrupole_coupling_size_MHz": 31.7, "highest_NQR_line_MHz": 9.09}, "Te": {"Vzz_1e21_V_per_m2": -15.0, "asymmetry": 0.86}}}, "ground_state": {"method": "r²SCAN+rVV10", "program": "our DFT code", "energy_above_hull_meV_per_atom": 19, "magnetic_order": "none"}, "notes_on_the_results": {"notes": ["Among the atoms of Bi, Vzz lies along 2 different directions.", "By Löwdin's projections, Bi's p orbital along the axis of Vzz holds 0.85 electrons, and the two across it 1.08 each on average. These counts move charge from anions to cations, so they compare only between sites with like neighbours, and to about 0.03 electron. In our tests such counts followed large changes of a gradient, but not always those of about 10%.", "At Pd and Te, a coarser mesh of k-points may change the gradient by up to a quarter, or by 0.04 × 10²¹ V/m² where it is small.", "Where the asymmetry is near 1, Vzz's sign and axis say little.", "The remaining notes are on the crystal's structure and ground state.", "The crystal lies 19 meV per atom above another structure of this formula, one from the Materials Project in space group P2_13."]}, "run_times": {"this_property": ["Our DFT code, r²SCAN+rVV10 single point with electric field gradients, 2 runs (6 atoms, 800 eV cutoff): 34 s (1,232 k-points) and 82 s (2,520 k-points) on 16 vCPUs (AMD EPYC).", "Our DFT code, r²SCAN+rVV10 single point (6 atoms, 588 k-points): 51 s on 4 vCPUs (AMD EPYC).", "Together these used 34 vCPU-minutes."]}}